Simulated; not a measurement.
{"formula": "YSc3Cu2", "space_group": "Pmc2_1", "property": "electric field gradients and quadrupole couplings", "method": {"name": "r²SCAN", "program": "dft", "known_error": "In our tests on 74 crystals, none a known magnet or with a U, 83 quadrupole couplings lay typically 10% from the measured ones, but small ones can be far off, and in four salts with nearly degenerate d orbitals Fe's Mössbauer splittings were mostly 1.6 to 3 times too large."}, "notes": ["The gradients are for atoms at rest. Vzz is the tensor's principal value of largest size. A coupling is the size of eQVzz/h, for the isotope's tabulated quadrupole moment Q (Stone, IAEA, INDC(NDS)-0833, 2021). A site's number counts its element's sites in the structure's order.", "The gradients are those of the magnetic state, whose order, uneven filling of the orbitals or slight distortion can give a site a gradient or an asymmetry that the structure's symmetry forbids. Where it makes a site's atoms differ, the largest is given. An NQR line leaves out the hyperfine field of that order, which would split it.", "The remaining notes are on the crystal's structure and ground state.", "r²SCAN can give a metal moments that are too large, or that the real one lacks, and can choose the wrong order."], "caution": "Some of these results are doubtful; see the notes after them.", "structure": {"cell": {"a": 3.48, "b": 9.02, "c": 8.187}, "sites": [["Y", "2a", 0, 0.0845, 0], ["Sc", "2a", 0, 0.3011, 0.3541], ["Sc", "2b", 0.5, 0.2156, 0.6713], ["Sc", "2b", 0.5, 0.4246, 0.026], ["Cu", "2a", 0, 0.42, 0.7407], ["Cu", "2b", 0.5, 0.089, 0.2903]], "relaxed_in": "r²SCAN", "starting_structure": "a calculated one from the Alexandria database"}, "values": {"sites": {"Y": {"Vzz_1e21_V_per_m2": -3.83, "asymmetry": 0.33}, "Sc1": {"Vzz_1e21_V_per_m2": -0.52, "asymmetry": 0.2, "isotope": "45Sc", "quadrupole_coupling_size_MHz": 2.77, "highest_NQR_line_MHz": 0.591}, "Sc2": {"Vzz_1e21_V_per_m2": 0.53, "asymmetry": 0.98, "isotope": "45Sc", "quadrupole_coupling_size_MHz": 2.82, "highest_NQR_line_MHz": 0.542}, "Sc3": {"Vzz_1e21_V_per_m2": 1.59, "asymmetry": 0.45, "isotope": "45Sc", "quadrupole_coupling_size_MHz": 8.46, "highest_NQR_line_MHz": 1.78}, "Cu1": {"Vzz_1e21_V_per_m2": -5.33, "asymmetry": 0.05, "Vzz_axis": "at 89° to its shortest bond (to Sc)", "isotope": "63Cu", "quadrupole_coupling_size_MHz": 28.3, "highest_NQR_line_MHz": 14.2}, "Cu2": {"Vzz_1e21_V_per_m2": 4.34, "asymmetry": 0.8, "Vzz_axis": "along a", "isotope": "63Cu", "quadrupole_coupling_size_MHz": 23.1, "highest_NQR_line_MHz": 12.7}}}, "ground_state": {"method": "r²SCAN", "program": "dft", "energy_above_hull_meV_per_atom": 62, "magnetic_order": "ferromagnetic", "kind_of_order_is_decided_in_this_method": false}, "notes_on_the_results": {"notes": ["By Löwdin's projections, Cu1's d orbitals hold 9.67 electrons, and dxy + dx²−y² − (dxz + dyz)/2 − dz² is −0.01, with z along the axis of Vzz; Cu2's d orbitals hold 9.67 electrons, and dxy + dx²−y² − (dxz + dyz)/2 − dz² is −0.01, with z along the axis of Vzz. These counts move charge from anions to cations, so they compare only between sites with like neighbours, and to about 0.03 electron. A positive imbalance makes Vzz more positive, but uneven p orbitals, which aren't counted, often outweigh it.", "At Y, Sc1, Sc2 and Sc3, a coarser mesh of k-points may change the gradient by up to a quarter, or by 0.04 × 10²¹ V/m² where it is small.", "Where the asymmetry is near 1, Vzz's sign and axis say little.", "The remaining notes are on the crystal's structure and ground state.", "The magnetic order is undecided, since the lowest states are too close to rank with confidence."]}, "run_times": {"this_property": ["r²SCAN single point with electric field gradients, 2 runs (12 atoms, spin-polarised): 2.4 min (756 k-points) and 3.5 min (352 k-points) on 16 vCPUs.", "r²SCAN single point (12 atoms, 352 k-points, spin-polarised): 70 s on 16 vCPUs (AMD EPYC).", "Together these used 1.9 vCPU-hours."]}}